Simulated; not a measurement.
{"formula": "K2Mg2Si2O7", "space_group": "P-31m", "property": "relaxed structure and formation energy", "method": {"name": "r²SCAN", "program": "dft", "known_error": "On oxides and halides in our tests, it missed measured formation enthalpies by 0.07 eV per atom and volumes by 1% on average. Its competing phases and elements may have used any of our builds. Put on one zero, their energies agreed within 0.13 meV per atom in nine of ten, but about one magnetic run in fifty ended in another state."}, "notes": ["A learned potential took the relaxation's first steps, and DFT finished it. No distortion of lower symmetry was looked for, except any that an order of spins or orbitals brings, so the crystal may be unstable against one.", "The hull is built from a list of measured and predicted phases of these elements, in the same method. Most of those were relaxed by a learned potential and then loosely by DFT, which in a few left the potential's cell as it was.", "A label such as O1 counts that element's sites, in the structure's order.", "The formation energy is relative to bcc K, hcp Mg, diamond Si and O₂ molecules.", "Our list of phases has no other structure of this formula, so none was compared.", "The gap in r²SCAN is typically 20 to 30% too narrow, by our tests."], "values": {"formation_energy_eV_per_atom": -2.821, "energy_above_hull_meV_per_atom": 12, "cohesive_energy_eV_per_atom": 5.46, "band_gap_eV": 6.06, "gap_is_direct": false, "least_direct_gap_eV": 6.09, "density_g_per_cm3": 3.33, "volume_Å3_per_atom": 11.33, "magnetic_order": "none", "dimensions_of_bonding": 3, "is_polar": false, "nearest_neighbours_Å": {"Si–O": 1.63, "Mg–O": 2.12, "K–O": 2.74}, "neighbours": {"K": "9 O (6 at 2.74 and 3 at 2.93 Å) and 3 K at 2.93 Å", "Mg": "6 O at 2.12 Å [MgO₆ octahedron, angles 85 to 93°]", "Si": "4 O (3 at 1.63 and 1 at 1.70 Å) [SiO₄ tetrahedron, angles 104 to 114°]", "O1": "2 Si at 1.70 Å (180° apart) and 6 K at 2.93 Å", "O2": "1 Si at 1.63 Å, 2 Mg at 2.12 Å and 2 K at 2.74 Å"}, "shortest_distances_of_other_pairs_Å": {"Mg–Mg": 2.93, "Si–Si": 3.2, "K–Mg": 3.3, "Mg–Si": 3.34, "K–Si": 3.39}, "lowest_mixture_of_other_formulas": [{"formula": "K2MgSiO4", "space_group": "Pca2_1", "share_of_atoms": 0.462, "formation_energy_eV_per_atom": -2.668, "structure_is_from": "the Materials Project"}, {"formula": "Mg2SiO4", "space_group": "Pnma", "share_of_atoms": 0.269, "formation_energy_eV_per_atom": -3.079, "structure_is_from": "the Materials Project"}, {"formula": "K2MgSi3O8", "space_group": "P1", "share_of_atoms": 0.269, "formation_energy_eV_per_atom": -2.871, "structure_is_by_analogy": true}], "energy_above_that_mixture_meV_per_atom": 12}, "structure": {"cell": {"a": 5.08, "c": 6.591}, "sites": [["K", "2c", "1/3", "2/3", 0], ["Mg", "2d", "1/3", "2/3", 0.5], ["Si", "2e", 0, 0, 0.2574], ["O", "1a", 0, 0, 0], ["O", "6k", 0.3106, 0, 0.319]], "relaxed_in": "r²SCAN", "before_relaxation": {"source": "a calculated one from the Materials Project", "space_group": "P-31m", "cell": {"a": 5.148, "c": 6.661}, "sites": [["K", "2c", "1/3", "2/3", 0], ["Mg", "2d", "1/3", "2/3", 0.5], ["Si", "2e", 0, 0, 0.2577], ["O", "1a", 0, 0, 0], ["O", "6k", 0.31, 0, 0.3186]]}}, "notes_on_the_results": {"notes": ["Through its 6 O, Mg shares edges with 3 Mg, and corners with 6 Si. Through its 4 O, Si shares corners with 6 Mg and 1 Si (Si–O–Si 180°). That count leaves out K.", "The relaxed crystal is itself among the listed phases, one from the Materials Project, and the Materials Project or the COD lists a sample in its space group.", "No moments survive from a start with parallel spins.", "The band gap is indirect, from a point near k = (0.61, −0.3, 0.37) to Γ. The least direct gap lies at Γ. Here k is in the reciprocal axes of the conventional cell."]}, "run_times": {"relaxation_and_ground_state": ["r²SCAN single point, 2 runs (13 atoms): 6 s (81 k-points, spin-polarised) and 10 s (294 k-points) on 4 vCPUs (AMD EPYC).", "r²SCAN relaxation (13 atoms, 81 k-points, 5 steps): 9 s on 4 vCPUs (AMD EPYC).", "r²SCAN single point with band energies, 2 runs (13 atoms, 81 k-points): 8 s (bands at 34 k-points) and 12 s (bands at 67 k-points) on 4 vCPUs (AMD EPYC).", "Together these used 3.0 vCPU-minutes."]}}